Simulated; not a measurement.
{"fragment": "Ir(Me-amd)(CO)2", "formula": "IrC6H9N2O2", "covered_by": "NH*, 9 in the cell, or 5.6 a nm²", "abbreviations": {"Me-amd": "N,N'-dimethylacetamidinate, C4H9N2"}, "face": "Ir(111)", "about": "Part of a network of reactions for the thermal atomic layer deposition of Ir on itself. The slab was cut from the crystal at rev-vdW-DF2's lattice (a = 3.859 Å), and is 11.1 Å thick, with its lowest 67% of atoms held. In rev-vdW-DF2's tests of this slab with Cl, CO and an adatom, a finer k-mesh than the energies' moved an energy of adsorption by up to 0.02 eV (1.0%), a wider cell (where the site was the same) by 0.05 eV (2.3%), and more held layers by 0.06 eV (2.9%), where the percentages are of those energies' mean size.", "method": "Plane-wave PAW DFT in our DFT code. rev-vdW-DF2 made the structures and vibrations, from starts that learned potentials proposed, and r²SCAN+rVV10, optB88-vdW and RPBE are single points on those structures. optB88-vdW is close kin to rev-vdW-DF2, so their agreement shows little. RPBE has no dispersion, so it binds large fragments too weakly, to the slab and to each other. A star marks what is adsorbed. Energies are electronic, with no zero-point energy unless they say so. PET-MAD ran with D3 dispersion. The slab is Ir150, with its lowest 100 atoms held, in a cell of 1.61 nm² by 30 Å, with a dipole correction. Its k-mesh is 2×2 shifted for structures and 3×3 shifted for energies, which are extrapolated from a Gaussian smearing of 0.2 eV. Each energy had a search for lower electronic states. rev-vdW-DF2's also tested for a magnet, and the other methods have spin only where it found one. In a bond or a structure the slab's atoms are marked (s) and the layer's (l), and z is from the slab's highest atom under the layer alone. Atoms count as bonded within 1.22 times the sum of their covalent radii plus 0.1 Å, and hollows of different stacking aren't told apart. Wavenumbers are with the slab held still, so by the reduced mass the stretch of a bond to one of its atoms is too low, by up to about half where that atom is much the lighter. The layer is held still too, so the stretch of a heavy atom's bond to one of its light atoms can be several times too low. The layer's copies are spectators, and whatever the equation names is added to them. Every structure has that same count, which stay whole on the slab but are arranged anew, and its energy is taken against the layer alone, as its own search arranged it, which needn't be the lowest way. What is added can squeeze the spectators into the rest of a small cell, which can cost more than on a wide face at this coverage. Only a metal atom that is added, bare or in a complex, may bond to spectators, and not if one of its ligands is their like. Any other bond to one counts as another species, and so as another step. Whether such a layer would form, or last at a process's temperature, isn't tested here.", "the_layer_alone_in_rev-vdW-DF2": {"copies_by_their_bonds": {"N to 3 Ir": 9}}, "known_errors": ["Against 9 binding energies of H, O and small molecules on Ru, Rh and Ir, derived from measurements, the mean absolute error was 0.33 eV (29% of the mean size) in rev-vdW-DF2, 0.49 (43%) in r²SCAN+rVV10, 0.33 (29%) in optB88-vdW and 0.29 (25%) in RPBE. In rev-vdW-DF2, all of them were too strong. RPBE's error is mostly that of NH₃ and two alkanes, which it binds too weakly or not at all. In rev-vdW-DF2, 7 differences between them of over 0.2 eV (0.61 on average) were 25% off, and 100% had the right sign. So rev-vdW-DF2 missed our pass mark (0.2 eV and 25%, with differences under 50% off and 85% right in sign). Trends between faces are barely tested. No measured case had a halogen, a precursor or a large ligand, or was on Mo or a compound.", "In all 26 whole reactions that were checked against tabulated enthalpies (of metal halides, carbonyls and RuO₄), all four methods put the way from the gaseous precursor to the film too far uphill, by a mean 1.6 to 1.9 eV a molecule (47% to 57% of the mean size). Their spread doesn't show this error, and how it's shared among the steps is unknown.", "That check is of clean faces. Among spectators only two values were checked, water's binding among O on Ru and CO's barrier to burning among O on Rh (with 0.44 of a layer, against the measured 0.5), and the mean absolute error was 0.18 eV (20% of the mean size) in rev-vdW-DF2, 0.33 (37%) in r²SCAN+rVV10, 0.18 (21%) in optB88-vdW and 0.27 (30%) in RPBE. These are too few for a pass.", "A lower arrangement may exist. A fragment that is no step's reactant has seldom had such a start.", "Of 161 random states and tops on covered faces, a search twice as long from another seed found one lower by over 0.1 eV for 29 (18%), by 1.12 eV at most, and only a higher one for 25. It found one for 1 of the 2 that had none.", "In 14 random cases with no spin in the narrower cells, VASP's r²SCAN+rVV10 gave the saddles' heights over their two ends within 0.008 eV of this program's on average (1.0% of their mean size), and 0.04 eV at worst."], "search": "The learned potential PET-MAD relaxed 56 starts, and then 32 changes to the lowest. The starts brought the free molecule down onto the layer or into a hole in it, or took its poses from the clean face, so a lower form may lie behind a barrier. Another learned potential relaxed the lowest again. DFT relaxed 6 of the proposed structures.", "reaction": "Ir(Me-amd)(CO)2(g) → Ir(Me-amd)(CO)2*", "its_energy_eV": {"covered": {"rev-vdW-DF2": -2.43, "r²SCAN+rVV10": -3.13, "optB88-vdW": -2.44, "RPBE": 0.5, "range": "3.63 eV, 171% of their mean size (0.70 eV without RPBE)", "signs": "differ, but only by RPBE's"}, "clean": {"rev-vdW-DF2": -3.39, "r²SCAN+rVV10": -3.96, "optB88-vdW": -3.36, "RPBE": -1.46}}, "rise_from_the_clean_face_eV": {"rev-vdW-DF2": 0.96, "r²SCAN+rVV10": 0.82, "optB88-vdW": 0.91, "RPBE": 1.96, "range": "1.14 eV, 98% of their mean size (0.14 eV without RPBE)", "signs": "agree"}, "entrance": "PET-MAD pressed the molecule through the layer onto the slab and lifted it off in several ways, and DFT relaxed only the highest point of the lowest one or two, with the height of its centre held and springs that keep its bonds from stretching far, which can raise it. A point whose layer then moved by over 0.8 Å is passed over, so the easiest way in may be lower. It lay 3.1 Å from the slab, and at -0.62 eV against the free molecule in rev-vdW-DF2. So no clear barrier over the gas was seen, but the potential may hide one further in.", "in_rev-vdW-DF2": {"bonded": "Ir to 1 Ir; N to 1 Ir (×2); C to 1 Ir", "bonded_on_the_clean_face": "Ir to 3 Ir; C to 1 Ir (×2)", "bonds_to_the_slab_Å": {"Ir1–Ir(s)": [2.81], "N6–Ir(s)": [2.12], "C7–Ir(s)": [2.14], "N12–Ir(s)": [2.13]}, "own_bonds_Å": {"Ir1–N6": 2.09, "C2–N6": 1.47, "N6–C7": 1.51, "C7–C8": 1.52, "Ir1–N12": 2.09, "C7–N12": 1.51, "N12–C13": 1.47, "Ir1–C17": 1.86, "C17–O18": 1.16, "Ir1–C19": 1.86, "C19–O20": 1.16}, "bader_charge_e": -0.46, "bader_charges_e": {"Ir1": 0.72, "C2": 0.32, "N6": -0.94, "C7": 0.43, "C8": 0.03, "N12": -0.94, "C13": 0.32, "C17": 0.91, "O18": -1.14, "C19": 0.91, "O20": -1.14}, "work_function_eV": {"the_layer_alone": 3.59, "with_it": 3.63}, "wavenumbers_cm-1": "42 63 67 82 98 103 125 136 195 245 245 268 286 299 310 327 350 353 423 440 490 507 511 515 525 548 581 583 651 728 771 1006 1009 1065 1091 1092 1106 1114 1127 1175 1329 1373 1376 1403 1411 1417 1428 1434 1442 1926 1976 2904 2913 2917 2976 2980 3010 3011 3016 3042", "to_the_nearest_spectators_Å": ["H9–H(l) 2.19", "H10–H(l) 2.30", "O20–H(l) 2.34"], "structure_Å": "Ir1 0.00 0.00 2.41; C2 2.88 0.98 2.75; H3 2.79 0.69 3.81; H4 3.93 0.94 2.42; H5 2.53 2.02 2.64; N6 2.02 0.13 1.91; C7 2.31 -1.34 1.87; C8 3.19 -1.84 3.00; H9 3.30 -2.93 2.94; H10 4.19 -1.40 2.92; H11 2.77 -1.59 4.00; N12 0.89 -1.83 1.92; C13 0.57 -2.98 2.77; H14 1.11 -3.88 2.44; H15 0.81 -2.75 3.83; H16 -0.50 -3.18 2.68; C17 -0.32 1.72 3.06; O18 -0.47 2.75 3.58; C19 -1.65 -0.57 3.07; O20 -2.61 -0.97 3.59; Ir(s) -0.86 0.48 -0.22; Ir(s) 1.87 0.56 -0.16; Ir(s) 3.09 -1.80 -0.07; Ir(s) 0.42 -1.93 -0.16; H(l) 3.19 -4.97 2.16; H(l) 5.99 -0.20 2.15; H(l) -3.65 -2.49 2.14"}, "run_times": ["a search for a fragment's layers with the learned potential PET-MAD (200 atoms): 5,851 s on 16 vCPUs (AMD EPYC).", "anneals by molecular dynamics, and relaxations with a learned potential, and not DFT (168 atoms): 184 s on one shared H100.", "relaxations with a learned potential, and not DFT, 2 runs (168 to 188 atoms): 2 s each on one shared H100.", "rev-vdW-DF2 relaxation of a slab in our DFT code, 11 runs (168 to 188 atoms): 170 to 2,606 s each on 16 vCPUs (AMD EPYC, Intel Xeon).", "a run of our DFT code that needed more memory, 5 runs (168 to 188 atoms): 270 to 387 s each on 16 vCPUs (AMD EPYC, Intel Xeon).", "rev-vdW-DF2 single point on a slab in our DFT code, with a search for lower electronic states, 5 runs (168 to 188 atoms): 846 to 1,170 s each on 32 vCPUs (AMD EPYC).", "a search for a fragment's poses with the learned potential PET-MAD (170 atoms): 3,272 s on 16 vCPUs (AMD EPYC).", "a search for a fragment's poses among spectators with the learned potential PET-MAD (188 atoms): 1,558 s on 16 vCPUs (AMD EPYC).", "r²SCAN+rVV10 single point on a slab in our DFT code, with a search for lower electronic states, 4 runs (168 to 188 atoms): 834 to 2,074 s each on 16 vCPUs (AMD EPYC, Intel Xeon).", "optB88-vdW single point on a slab in our DFT code, with a search for lower electronic states, 4 runs (168 to 188 atoms): 265 to 313 s each on 16 vCPUs (AMD EPYC).", "RPBE single point on a slab in our DFT code, with a search for lower electronic states, 4 runs (168 to 188 atoms): 168 to 524 s each on 16 vCPUs (AMD EPYC, Intel Xeon).", "rev-vdW-DF2 single point on a slab in our DFT code, with a search for lower electronic states, 2 runs (168 atoms): 105 to 190 s each on 16 vCPUs (AMD EPYC, Intel Xeon).", "rev-vdW-DF2 force constants of an adsorbate by finite differences in our DFT code, 4 runs (188 atoms): 1,714 to 4,361 s each on 16 vCPUs (AMD EPYC, Intel Xeon).", "rev-vdW-DF2 relaxation with a molecule's height held in our DFT code, with the learned potential PET-MAD choosing the steps, 2 runs (188 atoms): 1,044 to 2,740 s each on 16 vCPUs (AMD EPYC, Intel Xeon)."]}